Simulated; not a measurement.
{"formula": "BaBe2H6", "space_group": "C2/c", "property": "band gap", "method": {"name": "HSE06, without phonons or spin–orbit coupling, but for the values that name the coupling", "program": "dft", "known_error": "In our tests on 150 semiconductors to which it gave 1 to 4 eV, HSE06 missed the measured gap by 0.3 eV on average, and was up to about 1 eV too narrow in ionic ones."}, "notes": ["HSE06's band edges were sought on its k-mesh, at points where the ground state's bands lie at or near their edges, and where its own levels pointed to a narrower gap. So a place that symmetry doesn't fix is usually taken from those bands, and is only rough.", "Coordinates of k are in the reciprocal axes of the conventional cell."], "structure": {"cell": {"a": 9.16, "b": 9.765, "c": 4.416, "beta": 107.1}, "sites": [["Ba", "4e", 0, 0.198, 0.25], ["Be", "8f", 0.2092, 0.444, 0.9158], ["H", "8f", 0.1319, 0.0448, 0.9417], ["H", "8f", 0.1372, 0.4488, 0.1751], ["H", "8f", 0.177, 0.3154, 0.761]], "relaxed_in": "r²SCAN", "starting_structure": "a calculated one from the Alexandria database"}, "values": {"band_gap_eV": 3.58, "gap_type": "indirect", "valence_top_at": "near k = (0.39, 0.06, −0.15)", "conduction_bottom_at": "Γ", "least_direct_gap_eV": 3.65, "least_direct_gap_at": "Γ", "band_gap_with_spin_orbit_eV": 3.58}, "ground_state": {"method": "r²SCAN", "program": "dft", "energy_above_hull_meV_per_atom": 46, "band_gap_eV": 2.98, "magnetic_order": "none"}, "notes_on_the_results": {"notes": ["Spin–orbit coupling doesn't change the gap in r²SCAN on this structure, and so is taken not to change HSE06's."]}, "run_times": {"this_property": ["HSE06 single point with band energies (18 atoms, 75 k-points, bands at 3 k-points): 36 s on 16 vCPUs (Intel Xeon).", "r²SCAN+SOC single point with band energies (18 atoms, 60 k-points, with a search for the band edges over many further k-points): 11 s on 16 vCPUs (AMD EPYC).", "Together these used 13 vCPU-minutes.", "Of these, the runs added for a study of the band edges with spin–orbit coupling (methods run: r²SCAN+SOC) used 2.9 vCPU-minutes.", "A calculation may also rest on runs that weren't added for it."]}}